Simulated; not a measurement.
{"formula": "Pd6Sb2Se", "space_group": "P-62m", "property": "band gap", "method": {"name": "HSE06, without phonons or spin–orbit coupling", "program": "dft", "known_error": "In our tests HSE06 closed several narrow gaps, of up to 0.3 eV, and an optical one of 0.75 eV. A zero can also be false where the real crystal has a lower symmetry."}, "notes": ["The calculation keeps the crystal's symmetry, so it could miss a gap that needs orbitals or charges to order, or atoms to pair."], "structure": {"cell": {"a": 7.348, "c": 3.272}, "sites": [["Pd", "3f", 0.2856, 0, 0], ["Pd", "3g", 0.6201, 0, 0.5], ["Sb", "2c", "1/3", "2/3", 0], ["Se", "1b", 0, 0, 0.5]], "relaxed_in": "r²SCAN", "starting_structure": "a calculated one from the Alexandria database"}, "values": {"band_gap_eV": 0.0, "band_gap_with_spin_orbit_eV": null}, "ground_state": {"method": "r²SCAN", "program": "dft", "energy_above_hull_meV_per_atom": 116, "band_gap_eV": 0.0, "band_gap_with_spin_orbit_eV": 0.0, "magnetic_order": "none"}, "notes_on_the_results": {"notes": ["HSE06 with spin–orbit coupling wasn't run, since so plain a metal would have no gap with it either."]}, "run_times": {"this_property": ["HSE06 single point with band energies (9 atoms, 128 k-points, bands at 9 k-points): 62 s on 16 vCPUs (AMD EPYC).", "HSE06 single point (9 atoms, 128 k-points): 23 s on 16 vCPUs (AMD EPYC).", "Together these used 23 vCPU-minutes."]}}